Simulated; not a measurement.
{"formula": "Tl3(B12H12)Cl", "space_group": "R-3m", "property": "relaxed structure and formation energy", "method": {"name": "r²SCAN", "program": "our DFT code", "known_error": "On compounds other than oxides and halides in our tests, it missed measured formation enthalpies by 0.06 eV per atom and volumes by 1.6% on average. Its competing phases and elements may have used any of our builds. Put on one zero, their energies agreed within 0.13 meV per atom in nine of ten, but about one magnetic run in fifty ended in another state."}, "notes": ["A learned potential took the relaxation's first steps, and DFT finished it. No distortion of lower symmetry was looked for, except any that an order of spins or orbitals brings, so the crystal may be unstable against one.", "The values with spin–orbit coupling rest on a further run, with no atom moved. All the others leave it out. In our tests on six compounds, our DFT code and VASP differed by 0.01 eV per atom on average in the coupling's effect on the formation energy.", "The hull is built from a list of measured and predicted phases of these elements, in the same method. Most of those were relaxed by a learned potential and then loosely by DFT, which in a few left the potential's cell as it was.", "Without spin–orbit coupling, which lowers free atoms of Tl, Pb, Bi and Po, the cohesive energy is too high.", "The formation energy leaves out zero-point energy, which matters with so much hydrogen.", "A label such as B1 counts that element's sites, in the structure's order.", "Our list of phases has no other structure of this formula, so none was compared.", "Without spin–orbit coupling, the gap in r²SCAN of a halide of Tl or Pb is typically about 10% too narrow.", "With spin–orbit coupling a gap in r²SCAN is usually too narrow, so it needn't be nearer the real one than the gap without."], "structure": {"cell": {"a": 9.954, "c": 11.128}, "sites": [["Tl", "9d", 0.5, 0, 0.5], ["B", "18h", 0.0592, 0.9408, 0.3797], ["B", "18h", 0.0961, 0.9039, 0.5286], ["H", "18h", 0.1009, 0.8991, 0.294], ["H", "18h", 0.1642, 0.8358, 0.5511], ["Cl", "3a", 0, 0, 0]], "relaxed_in": "r²SCAN", "before_relaxation": {"source": "a guess, made by putting other elements into another crystal's structure, and relaxing or resizing it with learned potentials", "space_group": "R-3m", "cell": {"a": 9.91, "c": 11.292}, "sites": [["Tl", "9d", 0.5, 0, 0.5], ["B", "18h", 0.0594, 0.9406, 0.3814], ["B", "18h", 0.0967, 0.9033, 0.5282], ["H", "18h", 0.1009, 0.8991, 0.2964], ["H", "18h", 0.1651, 0.8349, 0.5504], ["Cl", "3a", 0, 0, 0]]}}, "values": {"formation_energy_eV_per_atom": -0.305, "energy_above_hull_meV_per_atom": 2, "cohesive_energy_eV_per_atom": 4.23, "band_gap_eV": 4.4, "gap_is_direct": false, "least_direct_gap_eV": 4.42, "density_g_per_cm3": 4.12, "volume_Å3_per_atom": 11.37, "magnetic_order": "none", "formation_energy_with_spin_orbit_eV_per_atom": -0.284, "band_gap_with_spin_orbit_eV": 3.9, "least_direct_gap_with_spin_orbit_eV": 3.9, "dimensions_of_bonding": 3, "is_polar": false, "nearest_neighbours_Å": {"B–H": 1.19, "Tl–H": 2.88, "H–Cl": 3.19}, "neighbours": {"Tl": "10 H (4 at 2.88, 4 at 2.95 and 2 at 3.14 Å)", "B1": "1 H at 1.19 Å and 5 B (4 at 1.77 and 1 at 1.78 Å)", "B2": "1 H at 1.20 Å and 5 B (2 at 1.77 and 3 at 1.78 Å)", "H1": "1 B at 1.19 Å and 2 Tl at 2.88 Å", "H2": "1 B at 1.20 Å and 3 Tl (2 at 2.95 and 1 at 3.14 Å)", "Cl": "6 H at 3.19 Å"}, "shortest_distances_of_other_pairs_Å": {"Tl–Cl": 3.42, "Tl–B": 3.46}, "lowest_mixture_of_other_formulas": [{"formula": "Tl2B12H12", "space_group": "Fm-3", "share_of_atoms": 0.929, "formation_energy_eV_per_atom": -0.24, "structure_is_from": "the Materials Project"}, {"formula": "TlCl", "space_group": "Cmcm", "share_of_atoms": 0.071, "formation_energy_eV_per_atom": -1.178, "structure_is_from": "the Materials Project"}], "energy_above_that_mixture_meV_per_atom": 2}, "notes_on_the_results": {"notes": ["Through its 10 H, Tl shares edges with 8 Tl. That count leaves out B and Cl.", "The formation energy is relative to hcp Tl, α-rhombohedral B, H₂ molecules and Cl₂ molecules.", "The relaxed crystal is itself among the listed phases, one built by analogy with a form of Cs₃B₁₂H₁₂Cl.", "No moments survive from a start with parallel spins.", "The band gap is indirect, from the zone-boundary point k = (0.5, 0.5, 0) to the zone-boundary point k = (0, 1, 0.5). The least direct gap lies at the zone-boundary point k = (0.5, 0.5, 0). Here k is in the reciprocal axes of the conventional cell."]}, "run_times": {"relaxation_and_ground_state": ["The learned potential PET-MAD, first guess at the structure, which DFT may not use (28 atoms): 11 s on 4 vCPUs (AMD EPYC).", "Our DFT code, r²SCAN single point, 2 runs (28 atoms): 8 s (3×3×3 k-mesh) and 21 s (32 k-points, spin-polarised) on 4 vCPUs (Intel Xeon).", "Our DFT code, r²SCAN relaxation, 2 runs (28 atoms): 6 s (128 k-points, 2 steps) and 12 s (32 k-points, 7 steps) on 16 vCPUs.", "Our DFT code, r²SCAN single point with band energies, 2 runs (28 atoms, 32 k-points): 8 s (bands at 42 k-points) and 8 s (bands at 23 k-points) on 16 vCPUs (Intel Xeon).", "Our DFT code, r²SCAN+SOC single point with band energies, 2 runs (28 atoms, 3×3×3 k-mesh): 11 s (with a search for the band edges over many further k-points) and 12 s (bands at 8 k-points) on 16 vCPUs (Intel Xeon).", "Together these used 18 vCPU-minutes."]}}